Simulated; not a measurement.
{"formula": "ZnAl", "space_group": "Cm", "property": "Bader charges", "method": {"name": "r²SCAN, with Bader's analysis of the density", "program": "our DFT code", "known_error": "In our tests on over 100 crystals, our DFT code's and VASP's mean charges of an element differed by 0.01 e in the median, and by about 0.3 e at most, in perchlorates, where our DFT code's match a calculation with all the electrons."}, "notes": ["Sites are numbered by element in the order of the structure's list, and are given only where an element's atoms differ by 0.05 e or more.", "A Bader charge is not an oxidation state: in a salt it's usually smaller, and in an alloy it also counts how the atoms share the space.", "Our own script averages the atoms' charges, and gives any maximum of the density on a bond between two like atoms of a non-metal or metalloid to those atoms.", "Electrons between the atoms, as in an electride, count as an atom's unless the density has a maximum there."], "caution": "The crystal's structure or ground state is in some doubt; see the notes after the results.", "structure": {"cell": {"a": 12.029, "b": 2.813, "c": 5.544, "beta": 102.3}, "sites": [["Zn", "2a", 0, 0, 0], ["Zn", "2a", -0.0007, 0, 0.5047], ["Zn", "2a", 0.3354, 0, 0.6702], ["Al", "2a", 0.3379, 0, 0.171], ["Al", "2a", 0.666, 0, 0.8353], ["Al", "2a", 0.6653, 0, 0.3348]], "relaxed_in": "r²SCAN", "starting_structure": "a calculated one from the Alexandria database"}, "values": {"mean_charges_e": {"Zn": -0.36, "Al": 0.36}, "charges_of_unlike_sites_e": {"Zn1": -0.41, "Zn2": -0.37, "Zn3": -0.32, "Al1": 0.38, "Al2": 0.38, "Al3": 0.32}, "mean_basin_volumes_Å3": {"Zn": 16.2, "Al": 14.3}}, "ground_state": {"method": "r²SCAN", "program": "our DFT code", "energy_above_hull_meV_per_atom": 37, "magnetic_order": "none"}, "notes_on_the_results": {"notes": ["The remaining notes are on the crystal's structure and ground state.", "Another structure of this formula, one from Alexandria in space group R-3m, lies 13 meV per atom below the crystal."]}, "run_times": {"this_property": ["Our DFT code, r²SCAN single point with Bader charges (6 atoms, 972 k-points): 43 s on 4 vCPUs (Intel Xeon)."]}}